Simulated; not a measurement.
{"formula": "Ca2RuIr3Ge4", "space_group": "P-4m2", "property": "optical response and colour of a metal", "method": {"name": "r²SCAN", "program": "dft", "known_error": "In our tests on 21 metals, its reflectance near 633 nm missed the measured one by 4 percentage points in the median, but by 19 to 28 in copper, TiN and AuAl₂, and in an earlier test by 38 in VN."}, "notes": ["The spectrum is that of independent particles, without local fields or spin–orbit coupling. The free electrons' damping isn't calculated, but taken as 0.1 eV. The transitions between bands are smeared by 0.1 eV, and their lifetimes, which would smooth peaks and dips, are left out.", "A reflectance is a flat surface's at normal incidence, and the colour is that of its mirror reflection in daylight. They and ε are means over polarisations. The film is free-standing and has that mean ε, and the sunlight is AM1.5G. The sphere is far smaller than the wavelength, and a value for a range is a mean over photon energy.", "The lowest plasmon is taken as the first energy at which ε₁ rises through zero with an ε₂ under 2, or under 5 if that zero is sharp. The strongest peak of energy loss can lie far higher. Over 8 eV ε₁ often grazes zero, so the plasmon can be many eV wide, and another zero could have counted. Its energy hasn't been tested against measurement."], "structure": {"cell": {"a": 4.259, "c": 9.927}, "sites": [["Ca", "2g", 0, 0.5, 0.2444], ["Ru", "1a", 0, 0, 0], ["Ir", "1b", 0.5, 0.5, 0], ["Ir", "2g", 0, 0.5, 0.6275], ["Ge", "1c", 0.5, 0.5, 0.5], ["Ge", "1d", 0, 0, 0.5], ["Ge", "2g", 0, 0.5, 0.8767]], "relaxed_in": "r²SCAN", "starting_structure": "a calculated one from the Alexandria database"}, "values": {"unscreened_plasma_energy_of_free_electrons_eV": 4.24, "least_unscreened_plasma_energy_over_polarisations_eV": 2.78, "polarisation_of_plasmon_and_onset": "across c", "lowest_plasmon_eV": 18.33, "interband_onset_eV": null, "reflectance_percent": {"450 nm": 53, "550 nm": 56, "633 nm": 55, "650 nm": 56}, "permittivity_at_633_nm": {"ε1": -2.3, "ε2": 19}, "interband_ε2": {"0.5 eV": 52, "0.75 eV": 42, "1 eV": 29, "1.25 eV": 25, "1.5 eV": 23, "2 eV": 19, "3 eV": 9.5, "5 eV": 5.9}, "plasmonic_quality_−ε1/ε2_at_633_nm": 0.12, "colour_CIELAB": {"L*": 79, "a*": -1, "b*": 4, "C*": 4}, "sunlight_absorbed_by_an_opaque_piece_percent": 41, "daylight_through_a_10_nm_film_percent": 26, "width_of_hyperbolic_range_eV": 0.0, "absorption_of_a_small_sphere_in_water_um2_per_um3": {"400 to 700 nm": 20, "700 to 1350 nm": 5.8}, "mean_interband_ε2_from_800_to_2500_nm": 33}, "ground_state": {"method": "r²SCAN", "program": "dft", "energy_above_hull_meV_per_atom": 52, "magnetic_order": "none"}, "notes_on_the_results": {"notes": ["The free electrons' plasma energy is 4.24 eV (4.8 across c and 2.8 along c). The plasmon is given for light polarised across c, where the crystal conducts best. That polarisation's ε₁ first rises through zero at 3.99 eV, but with an ε₂ of 6.1 that is too damped to count as a plasmon. The lowest zero that is sharp, or has little loss, is the plasmon at 18.33 eV.", "For light polarised across c, the ε₂ of the transitions between bands is already over 1 at 0.3 eV, the lowest energy that is looked at, so no onset is given. A clear window, in which it stays under 1 just above the plasmon, is looked for only where the plasmon lies under 5 eV.", "At 633 nm, depending on the polarisation, it reflects 54% across c and 58% along c, a contrast of 5 points by the unrounded values.", "The absorption of a small sphere of it in water has no strong, clear peak between 0.5 and 5 eV, but rises to 52 μm² per μm³ by 5 eV. The sphere's plasmon needs ε₁ near −3.5 and a small ε₂.", "From 7.61 eV to 8 eV, the highest that is looked at, ε₁ is negative for one polarisation and positive for another, and that is the widest of several such stretches. But to count as hyperbolic it has to be larger in size than ε₂ in both, and no such range is 0.05 eV wide. Within that stretch it comes nearest at 7.68 eV, where ε is −0.31 + 6.7i across c and 0.23 + 5.4i along c."]}, "run_times": {"this_property": ["r²SCAN single point with independent-particle optics (10 atoms, 294 k-points, 147-point k-mesh for the optics, 158 bands, k·p interpolation between the k-points): 92 s on 4 vCPUs (AMD EPYC)."]}}